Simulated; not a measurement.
{"property": "adsorption energy", "adsorbate": "SiHCl3", "adsorbate_name": "trichlorosilane", "adsorbate_formula": "HCl3Si", "surface": "Mo(110), with half a layer of O in threefold hollows (2×1)", "series": ["Adsorption of the chlorosilanes on Mo(110), with half a layer of O in threefold hollows (2×1), changing the number of Cl", "Adsorption of SiHCl3 on metals with adsorbed O, changing the metal, with its usual cover of O", "Adsorption of SiHCl3 on the metals, nitrides and oxides that meet in selective deposition, changing the surface"], "definition": "The energy of the slab with one adsorbate, less those of the relaxed clean slab and the free adsorbate, so that a negative one means binding. It has no zero-point, thermal or spin–orbit term.", "method": "Plane-wave PAW DFT, with a dipole correction and Gaussian smearing of 0.2 eV, extrapolated to none. r²SCAN+rVV10 relaxed the slabs at a cutoff of 570 eV with a Γ-centred 3×3 mesh. rev-vdW-DF2 and vdW-DF2 each relaxed the lowest structure and its references again, with no search of its own (so a looser form may be lower in it) and with the slab scaled to its own lattice, at 510 eV (570 for vdW-DF2). The free adsorbate is in a box, at Γ with 0.01 eV of smearing. The DFT code's cutoffs are the middle of a smooth edge, and its single points have its search for lower electronic states. The slab's runs have no spin.", "slab": "The slab was cut from the bulk crystal, with 4 atomic layers. The lowest 2 are held at the bulk's places. Its cell has 64 Mo and 8 O, and one adsorbate on one side, which is 0.89 per nm².", "search": "The learned potential PET-MAD with D3 and another learned potential proposed poses from 208 starts and 48 further moves. DFT took a few steps in 12 trials, and went on to relax 5. The search was for the whole molecule, and didn't look for its reactions, whose products may lie much lower. Starts were put in contact, so a barrier may lie between the gas and a structure here.", "known_errors": "This sort of face wasn't checked against measurements. On others r²SCAN+rVV10 mostly bound small adsorbates too strongly, with mean errors of 23% for atoms, radicals and CO on bare metals, 31% for other molecules there and 41% on bare conducting compounds. Against the RPA on its own structures, on Cu, Ru, Mo and TiN, r²SCAN+rVV10 bound molecules more strongly by 0.42 eV on average (44%, in 38 cases), and atoms and radicals by 0.45 eV (12%, in 17). rev-vdW-DF2 did so by 21% and 13%. In 70 random cases, two searches that were at least as thorough as this one differed by over 0.05 eV in five (by up to 1.2 eV, or about 50%), and in a sixth only one of them found a minimum with the molecule whole. So a lower structure is missed in a few per cent or more. In 25 cases, 1.3 to 2 times the area moved the energy by 0.02 eV on average (1%), and 0.19 at most. On ten metallic faces two more held layers moved CO's and O's energies by 0.06 eV on average (2%), and by 0.13 at most.", "notes": ["The pattern of O is borrowed from W(110)."], "adsorption_energy_eV": {"r²SCAN+rVV10": -0.56, "rev-vdW-DF2": -0.45, "vdW-DF2": -0.43}, "agreement": "The 3 functionals agree on the sign. They span 0.13 eV, or 23% of r²SCAN+rVV10's value.", "lower_product_from_another_start": {"about": "So in r²SCAN+rVV10 the whole adsorbate is at best metastable. The barrier to this wasn't calculated and may be high, and other products may lie lower.", "binding": "It is split into Cl2HSi (bonded to the surface's O) and Cl (bonded to the surface's Mo). Within the adsorbate 1 Si–Cl bond opened.", "energy_from_the_same_zero_eV": {"r²SCAN+rVV10": -2.03, "rev-vdW-DF2": -1.73, "vdW-DF2": -1.45}}, "log10_of_the_desorption_rate_per_s": {"about": "Only an estimate, which takes the binding energy for the barrier. Its prefactor of 1e16 per second is assumed, and could be off by two or three powers of ten. Each 0.1 eV of error in the energy is about another, and r²SCAN+rVV10 mostly binds too strongly, so the true rate is probably higher, and may lie outside the range. A reaction may come first.", "150 °C": {"r²SCAN+rVV10": 9, "range_over_the_functionals": [9, 11]}, "300 °C": {"r²SCAN+rVV10": 11, "range_over_the_functionals": [11, 12]}}, "in_r²SCAN+rVV10": {"geometry": {"about": "A bond here is a distance within 0.4 Å of the sum of two covalent radii, or 0.3 Å with H.", "binding": "No atom of it is within bonding distance of the surface, and it has no ordinary hydrogen bond.", "pair_that_comes_nearest_to_a_bond_ang": {"adsorbate Cl to surface Mo": 3.36}, "height_of_its_lowest_Cl_over_the_outermost_O_ang": 2.06, "its_most_changed_bonds_free_and_adsorbed_ang": {"Si–Cl": [[2.03, 2.048], [2.03, 2.043], [2.03, 2.025]], "Si–H": [[1.466, 1.462]]}, "largest_move_in_the_slab_but_for_H_ang": {"O": 0.03}, "shortest_distance_to_its_periodic_images_ang": 7.58}, "parts_of_the_energy_eV": {"straining_the_slab": 0.01, "straining_the_adsorbate": 0.01, "joining_the_two_in_those_shapes": -0.58}, "rVV10's_term_within_the_whole_eV": -0.39, "bader_charges_e": {"net_on_the_adsorbate's_atoms": 0.01}, "dipole_of_the_free_adsorbate_debye": 0.76, "work_function_clean_and_covered_eV": [5.17, 4.82], "d_band_centre_of_the_clean_site_from_the_fermi_level_eV": {"Mo": -0.37}, "vibrations": {"about": "Harmonic and unscaled. The slab is fixed. Modes against the surface are rough, and those under 100 cm⁻¹ aren't listed.", "free_per_cm": [2303, 805, 803, 595, 593, 489, 250, 173, 173], "adsorbed_per_cm": [2332, 788, 770, 595, 556, 479, 242, 176, 174], "change_of_zero_point_energy_on_adsorption_eV": 0.01}, "other_relaxed_structures": [{"binding": "Its Cl is near enough to the surface's Mo for a long or partial bond.", "closest_bonds": ["adsorbate Cl (which had bonds to 1 Si) to surface Mo (which had 1 O among its neighbours), 3.06 Å"], "energy_from_the_same_zero_eV": -0.53}], "structure": {"about": "In Å, from the slab's nearest atom, with z along the outward normal.", "cell_ang": [[10.891, 0.0, 0.0], [-3.63, 10.268, 0.0], [0.0, 0.0, 29.0]], "adsorbate": ["Si -2.01 0.67 2.83", "H -0.69 1.17 2.42", "Cl -2.34 -1.19 2.05", "Cl -3.47 1.92 2.14", "Cl -2.14 0.56 4.85"], "nearest_atoms_of_the_slab": ["O 0.00 0.00 0.00", "O -0.91 2.55 0.00", "O -4.56 -2.59 -0.01", "Mo -1.44 -0.86 -1.16", "O -5.47 -0.02 -0.01", "Mo -2.34 1.72 -1.19", "Mo -4.94 1.61 -1.12", "Mo -4.03 -0.96 -1.12", "O -6.37 2.55 0.00", "Mo 0.52 1.61 -1.12"]}}, "as_the_other_functionals_relaxed_it": {"rev-vdW-DF2": {"lattice_longer_by_percent": 0.1, "distance_from_its_Cl_to_Mo_ang": 3.45}, "vdW-DF2": {"lattice_longer_by_percent": 2.7, "distance_from_its_Cl_to_Mo_ang": 3.78}}, "orbital_levels_from_the_vacuum_eV": {"about": "An empty level within 1.2 eV of the vacuum is left out.", "r²SCAN+rVV10": {"free_adsorbate": {"highest_filled": -8.33}}}, "runs_below": "They are those on the slab with its adsorbate, and any that ran out of memory. The references' had like inputs, and are left out with their warnings. The first steps were stopped after six on purpose, which the DFT code can call a failure.", "run_times": ["relaxations with a learned potential, and not DFT (77 atoms): 8 s on one shared H100.", "search for poses with the learned potential PET-MAD-S 1.6.0 and D3 (77 atoms): 812 s on 16 vCPUs (AMD EPYC).", "r²SCAN+rVV10 first steps from several poses in the DFT code, 4 runs (77 atoms): 372 to 2,763 s each on 8 vCPUs (AMD EPYC, Intel Xeon).", "r²SCAN+rVV10 relaxation, 5 runs (77 atoms): 153 to 871 s each on 8 vCPUs (AMD EPYC).", "r²SCAN+rVV10 forces at displaced structures, for vibrations, in the DFT code (77 atoms): 4,154 s on 8 vCPUs (AMD EPYC).", "r²SCAN+rVV10 single point, 5 runs (77 atoms): 224 to 335 s each on 16 vCPUs (AMD EPYC, Intel Xeon).", "run in the DFT code that needed more memory, 3 runs: 186 to 353 s each on 8 vCPUs (AMD EPYC).", "rev-vdW-DF2 relaxation, 2 runs (77 atoms): 461 to 741 s each on 8 vCPUs (Intel Xeon).", "rev-vdW-DF2 single point, 2 runs (77 atoms): 52 to 173 s each on 16 vCPUs (AMD EPYC, Intel Xeon).", "vdW-DF2 relaxation, 2 runs (77 atoms): 431 to 492 s each on 16 vCPUs (AMD EPYC, Intel Xeon).", "vdW-DF2 single point, 2 runs (77 atoms): 80 to 98 s each on 16 vCPUs (AMD EPYC, Intel Xeon)."]}